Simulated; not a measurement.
{"formula": "Ca6ZnIn", "space_group": "I4/mmm", "property": "orbital make-up of the electronic states", "method": {"name": "r²SCAN, with Löwdin's projections of the states", "program": "our DFT code", "known_error": "In our tests on 61 crystals, our DFT code and VASP agreed within 0.05 eV on a centre and 1 point on a share nine times in ten, but another choice of orbitals often changes a share by 10 to 60% of itself, and typically moves a centre by 0.1 eV, or by 0.3 for an early metal's d and 0.7 for a metal's p."}, "notes": ["Our DFT code projects the states on free atoms' orbitals, made orthogonal by Löwdin's method, and our own script averages over energy, so counts and shares are approximate.", "A shell's centre is the mean energy of the middle 80% of its filled states, over all its element's atoms, and its marks are the means around their 10% and 90% points. Its count includes its share of the bonds, so a formally empty shell has one too.", "In our tests against measurement (in arXiv:1505.05245 and arXiv:2007.11150), r²SCAN put the d states of Zn and Cd 1.6 to 3.2 eV too high.", "Energies are from the Fermi level, and states are counted down to −17 eV. A shell may have gaps between its marks, so its centre is a mean and needn't be a level. Weight in a distant band can pull a mark far out, and the centre too.", "Densities of states are of both spins, and are converged to about 5%, except beside narrow peaks and in dips. Those at the Fermi level are averaged over about 0.1 eV, so beside a steep edge they take in its tail.", "The rest of the states lies in shells that aren't named, such as most elements' outer s, or in no orbital, as between the atoms. Most metals' empty p shells aren't projected on, so their neighbours' counts and shares take in part of that weight.", "The empty d shell of Ca is projected on for the shares, and not for the counts.", "The d shell of Ca is wide enough to take in part of the neighbours' states, so its weight at the Fermi level can be too high.", "These states are calculated without spin–orbit coupling, which would split In 5p."], "structure": {"cell": {"a": 5.418, "c": 18.905}, "sites": [["Ca", "4e", 0, 0, 0.2509], ["Ca", "8g", 0, 0.5, 0.0952], ["Zn", "2a", 0, 0, 0], ["In", "2b", 0, 0, 0.5]], "relaxed_in": "r²SCAN", "starting_structure": "a calculated one from the Alexandria database"}, "values": {"filled_shells": {"Zn 3d": {"electrons_per_atom": 10.0, "centre_eV": -7.16, "lower_mark_eV": -7.2, "upper_mark_eV": -7.1}, "In 5s": {"electrons_per_atom": 1.7, "centre_eV": -5.29, "lower_mark_eV": -6.3, "upper_mark_eV": -2.6}, "In 5p": {"electrons_per_atom": 3.8, "centre_eV": -1.24, "lower_mark_eV": -3.1, "upper_mark_eV": -0.3}}, "states_at_the_fermi_level_per_eV_per_atom": 0.65, "mean_states_per_eV_per_atom_in_ranges_from_the_fermi_level": {"−1.5 to 0 eV": 0.7, "−0.3 to 0 eV": 0.84, "0 to 0.3 eV": 0.63, "0 to 1.5 eV": 1.01}, "shares_at_the_fermi_level_percent": {"Ca 3d": 58, "In 5p": 11, "In 5s": 1, "the rest": 30}, "states_at_the_fermi_level_per_eV_per_atom_of_its_element": {"Ca 3d": 0.5, "Zn 3d": 0.006, "In 5s": 0.032, "In 5p": 0.59}}, "ground_state": {"method": "r²SCAN", "program": "our DFT code", "energy_above_hull_meV_per_atom": 44, "magnetic_order": "none"}, "notes_on_the_results": {"notes": ["Within 1.5 eV of the Fermi level the density of states, per eV and atom and averaged over about 0.1 eV, is highest (1.60) at +1.15 eV. Within 1.5 eV of the Fermi level it is lowest (0.51) at the lower end of that range."]}, "run_times": {"this_property": ["Our DFT code, r²SCAN single point with density of states, 2 runs (8 atoms, 7×7×7 k-mesh, 13×13×13 k-mesh for the density of states): 22 to 26 s each on 16 vCPUs (AMD EPYC).", "Of these, the runs added for the analysis of the shells (methods run: r²SCAN) used 6.9 vCPU-minutes.", "Of these, the runs added for the analysis of the Fermi level (methods run: r²SCAN) used 5.9 vCPU-minutes.", "A calculation may also rest on runs that weren't added for it."]}}